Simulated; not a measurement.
{"formula": "Y4Ni3Al16", "space_group": "P4/mmm", "property": "optical response and colour of a metal", "method": {"name": "r²SCAN", "program": "dft", "known_error": "In our tests on 21 metals, its reflectance near 633 nm missed the measured one by 4 percentage points in the median, but by 19 to 28 in copper, TiN and AuAl₂, and in an earlier test by 38 in VN."}, "notes": ["The spectrum is that of independent particles, without local fields or spin–orbit coupling. The free electrons' damping isn't calculated, but taken as 0.1 eV. The transitions between bands are smeared by 0.1 eV, and their lifetimes, which would smooth peaks and dips, are left out.", "A reflectance is a flat surface's at normal incidence, and the colour is that of its mirror reflection in daylight. They and ε are means over polarisations. The film is free-standing and has that mean ε, and the sunlight is AM1.5G. The sphere is far smaller than the wavelength, and a value for a range is a mean over photon energy.", "The lowest plasmon is taken as the first energy at which ε₁ rises through zero with an ε₂ under 2, or under 5 if that zero is sharp. The strongest peak of energy loss can lie far higher. Over 8 eV ε₁ often grazes zero, so the plasmon can be many eV wide, and another zero could have counted. Its energy hasn't been tested against measurement."], "values": {"unscreened_plasma_energy_of_free_electrons_eV": 3.2, "least_unscreened_plasma_energy_over_polarisations_eV": 2.06, "polarisation_of_plasmon_and_onset": "across c", "lowest_plasmon_eV": 15.46, "interband_onset_eV": null, "reflectance_percent": {"450 nm": 57, "550 nm": 57, "633 nm": 55, "650 nm": 56}, "permittivity_at_633_nm": {"ε1": 5.1, "ε2": 26}, "interband_ε2": {"0.5 eV": 43, "0.75 eV": 47, "1 eV": 36, "1.25 eV": 24, "1.5 eV": 27, "2 eV": 25, "3 eV": 20, "5 eV": 8.4}, "colour_CIELAB": {"L*": 80, "a*": -1, "b*": -1, "C*": 2}, "sunlight_absorbed_by_an_opaque_piece_percent": 42, "daylight_through_a_10_nm_film_percent": 16, "width_of_hyperbolic_range_eV": 0.0, "absorption_of_a_small_sphere_in_water_um2_per_um3": {"400 to 700 nm": 11, "700 to 1350 nm": 4.4}, "mean_interband_ε2_from_800_to_2500_nm": 35}, "structure": {"cell": {"a": 6.025, "c": 11.059}, "sites": [["Y", "4i", 0, 0.5, 0.1911], ["Ni", "1a", 0, 0, 0], ["Ni", "2e", 0, 0.5, 0.5], ["Al", "2g", 0, 0, 0.2195], ["Al", "2h", 0.5, 0.5, 0.1975], ["Al", "4j", 0.2786, 0.2786, 0], ["Al", "8r", 0.2528, 0.2528, 0.3821]], "relaxed_in": "r²SCAN", "starting_structure": "a calculated one from the Alexandria database"}, "ground_state": {"method": "r²SCAN", "program": "dft", "energy_above_hull_meV_per_atom": 35, "magnetic_order": "none"}, "notes_on_the_results": {"notes": ["The free electrons' plasma energy is 3.20 eV (3.6 across c and 2.1 along c). The plasmon is given for light polarised across c, where the crystal conducts best. That polarisation's ε₁ first rises through zero at 0.59 eV, but with an ε₂ of 44 that is too damped to count as a plasmon. The lowest zero that is sharp, or has little loss, is the plasmon at 15.46 eV.", "For light polarised across c, the ε₂ of the transitions between bands is already over 1 at 0.3 eV, the lowest energy that is looked at, so no onset is given. A clear window, in which it stays under 1 just above the plasmon, is looked for only where the plasmon lies under 5 eV.", "The absorption of a small sphere of it in water has no strong, clear peak between 0.5 and 5 eV, but rises to 60 μm² per μm³ by 5 eV. The sphere's plasmon needs ε₁ near −3.5 and a small ε₂.", "From 0.82 eV to 1.21 eV, ε₁ is negative for one polarisation and positive for another, and that is the widest of several such stretches. But to count as hyperbolic it has to be larger in size than ε₂ in both, and no such range is 0.05 eV wide. Within that stretch it comes nearest at 1.04 eV, where ε is −6.4 + 34i across c and 9.0 + 33i along c."]}, "run_times": {"this_property": ["r²SCAN single point with independent-particle optics (23 atoms, 150 k-points, 75-point k-mesh for the optics, 229 bands, k·p interpolation between the k-points): 2.2 min on 4 vCPUs (AMD EPYC)."]}}